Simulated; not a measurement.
{"formula": "MgGa2Cl8", "space_group": "C2/c", "property": "effective masses", "method": {"name": "r²SCAN+rVV10 without spin–orbit coupling or phonons, as the bare bands' conductivity masses, averaged over each edge's carriers at 300 K", "program": "The DFT code and BoltzTraP2 26.3.1", "known_error": "We have no test on bands as narrow as its holes', whose masses depend strongly on the functional, and whose real carriers often hop as small polarons, while in our tests the electrons' masses of 12 semiconductors were 8% off HSE06's."}, "notes": ["A carrier's mass is the harmonic mean over directions.", "The distance to the next band is the least at one k-point, among the states within 0.1 eV of the edge.", "The remaining notes are on the crystal's structure and ground state.", "The gap of a halide in r²SCAN+rVV10 is typically 25 to 35% too narrow, by our tests."], "caution": "The crystal's structure or ground state is in some doubt; see the notes after the results.", "values": {"electron_mass_mₑ": 0.57, "electron_masses_by_direction_mₑ": {"at 13° from c": 0.43, "along b": 0.55, "at 13° from the normal to the bc plane": 0.9}, "electron_density_of_states_mass_mₑ": 0.57, "effective_density_of_conduction_states_at_300_K_per_cm3": 1.1e+19, "conduction_bottom_at": "Γ", "distance_to_the_next_conduction_band_eV": 0.56, "hole_mass_mₑ": 6.4, "hole_masses_by_direction_mₑ": {"at 9° from the normal to the bc plane": 3.9, "at 9° from c": 8.9, "along b": 9.8}, "hole_density_of_states_mass_mₑ": 8.7, "effective_density_of_valence_states_at_300_K_per_cm3": 6.4e+20, "valence_top_at": "Γ", "distance_to_the_next_valence_band_eV": 0.0}, "structure": {"cell": {"a": 17.03, "b": 7.514, "c": 11.691, "beta": 131.86}, "sites": [["Mg", "4e", 0, -0.0134, 0.25], ["Ga", "8f", 0.0902, 0.2578, 0.536], ["Cl", "8f", 0.0716, 0.2273, 0.1898], ["Cl", "8f", 0.0897, 0.2552, 0.7245], ["Cl", "8f", 0.1594, 0.0124, 0.5291], ["Cl", "8f", 0.1662, 0.4937, 0.5525]], "relaxed_in": "r²SCAN+rVV10", "starting_structure": "a calculated one from the Alexandria database"}, "ground_state": {"method": "r²SCAN+rVV10", "program": "dft", "energy_above_hull_meV_per_atom": 0, "magnetic_order": "none"}, "notes_on_the_results": {"notes": ["The remaining notes are on the crystal's structure and ground state.", "The crystal's relaxation moved far from the starting structure."]}, "run_times": {"this_property": ["r²SCAN+rVV10 single point with band energies, 6 runs (22 atoms, 18 k-points): from 5 s (bands at 14 k-points) to 42 s (bands at 257 k-points) on 16 vCPUs, summing to 1.9 min.", "BoltzTraP2, band interpolation and Boltzmann transport (22 atoms, 11 bands, 484 irreducible k-points): 13 s on 4 vCPUs (AMD EPYC).", "Together these used 32 vCPU-minutes."]}}